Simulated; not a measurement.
{"property": "formation energy and charge levels of a defect in a 2D semiconductor or insulator", "host": "monolayer MoSe₂ (2H)", "formula": "MoSe2", "defect": "Re on a site of Mo beside O on a site of Se", "symbol": "Re_Mo–O_Se", "series": ["Atoms on a site of Mo, beside O on a site of Se, in monolayer MoSe₂, with what is put in changing", "Monolayers with Re on the site of a cation beside O on the site of an anion, with the host changing"], "method": "Plane-wave PAW DFT in our DFT code, on a free-standing monolayer that repeats only in its plane, with no symmetry and no vibrations. r²SCAN+rVV10 made 59 rough relaxations in a cell of 48 sites at one k-point, from different sites, remade bonds, random moves and net spins, and from the lowest neutral shapes among 120 relaxations in the learned potential PET-MAD and in another. r²SCAN+rVV10 relaxed the lowest few at each charge in the main cell of 108 sites at Γ, and HSE06, which has no dispersion here, relaxed the lowest few of those, and each charge's shape at the next. r²SCAN+rVV10 also tried HSE06's lowest. rev-vdW-DF2 relaxed only r²SCAN+rVV10's lowest, or failing that HSE06's. Each of these three functionals has its own lattice, which is held. Forces were brought under 0.025 eV/Å. The charges from −2 to +2 were tried. The screened hybrid is a single point on HSE06's structure. It is r²SCAN with a share of exact exchange that follows the sheet's calculated screening, from 6% at short range to 100% at long range. Spin–orbit coupling is only in the values that name it, which are single points with any moment along the normal. Each listed charge's lowest state in the main cell was tested by our DFT code's search for lower electronic states. A charged cell is corrected to a lone defect by our own form of the dielectric-slab correction (after Komsa and others, Phys. Rev. X 4, 031044), with r²SCAN+rVV10's static polarisabilities and the far atoms' potentials. The large cell has 243 sites.", "lab_check_and_known_error": "This kind missed its lab check for levels, sites and ionisation energies, and passed it for the type of doping. The levels were measured by tunnelling in Mo and W dichalcogenides on substrates, while these sheets are free, and are themselves uncertain by 0.1 to 0.35 eV. With spin–orbit shifts added, HSE06's one-electron levels missed 21 measured depths by 0.30 eV on average (14% of the gap, against a mark of 10%), mostly by being shallower, and ordered 87% of clearly different pairs rightly. Its charge transition levels missed 12 by 0.29 eV (15%), the screened hybrid's by 0.27 (14%), and both ordered only 55% rightly. HSE06 had the measured type of doping in 24 of 26 cases, and the site, shape or spin in 10 of 14, some of them measured on thicker crystals, and two hosts' ionisation energies missed by 3% on average. Before doubtful measurements were set aside those were 25 of 29, 10 of 15 and, for three hosts, 6%. No formation energy was checked against a measurement. In r²SCAN+rVV10, and mostly in Mo and W dichalcogenides, a cell about twice as large moved formation energies and levels by 0.02 eV on average (under 1% of the mean energy or gap), though a shallow carrier's can move by 0.2. In that functional VASP repeated 49 formation energies to 0.02 eV on average (0.7% of their mean size), and 99 levels to under 0.01 eV (0.3% of the gap). In 59 cases from across this kind, a search with three times the starts found an HSE06 state that was over 0.1 eV lower (4% of a typical gap) at 10 of 195 charges, by up to 0.85 eV, though at none in a Mo or W dichalcogenide.", "definitions": "A defect counts as named while its guests stay near their sites and no other atom leaves its own by most of a bond. Other defects of the same atoms, such as swaps, weren't searched in full. Charge transition levels are thermodynamic, between the lowest shapes and spins found at each charge, and include the weakly screened energy of charging a sheet in vacuum. Of the band gaps, only the screened hybrid's and G₀W₀'s have that energy too, so a level just beyond another method's edge (a negative depth) can be inside a free sheet's gap. The screened hybrid's depths can be a few tenths of an eV too large, as its gap is mostly wider than G₀W₀'s and lacks spin–orbit coupling. A substrate or a dielectric would narrow the gap, and make donors and acceptors shallower. A carrier spreads over the cell if its mean weight on the outer half of the atoms is over 60% of that on all. A charge that is only such a carrier isn't counted, and a method that doesn't hold a charge has no value for its levels. A defect that is positive at mid-gap acts as a donor, and one that is negative as an acceptor, while a neutral one may still be a deep trap. There two charges are given where a level lies within 0.1 eV, and a neutral defect's spread carrier counts as given up. The screening length is 2π times the in-plane polarisability. One-electron levels are Kohn–Sham eigenvalues above that method's valence band, aligned by the far atoms with no charge correction. They're among the ten bands on either side of the last filled one, less those that spread over the cell. Without spin or spin–orbit coupling each holds two electrons. HSE06's solid reservoirs have r²SCAN+rVV10's cells, which are scaled to its own minimum unless they hold layers, chains or molecules. In a limit that is rich in one of the host's elements, the monolayer sets the other's, and no further compound is considered. A method in which the monolayer is unstable against its elements has no such limits. Heights count from the bent sheet, and nearest atoms are in Å from the defect's middle, with z along the normal. Moments are Hirshfeld's. A small v is a vacancy.", "notes": ["HSE06 suits metals poorly, so its formation energies that rest on metallic Re are less sure, though the levels don't rest on that. In HSE06, r²SCAN+rVV10 and rev-vdW-DF2 that metal has a cohesion of about 6.8, 8.0 and 8.1 eV an atom.", "At the charge +2, r²SCAN+rVV10 didn't hold a further hole at the defect.", "At the charge -2, r²SCAN+rVV10 didn't hold a further electron at the defect.", "In the screened hybrid the charge -1 is stable over less than 0.15 eV, which is within the method's error."], "host_values": {"lattice_constants_Å": {"HSE06": [3.281], "r²SCAN+rVV10": [3.304], "rev-vdW-DF2": [3.304]}, "bonds_in_HSE06_Å": {"Mo–Se": [2.51]}, "band_gap_eV": {"HSE06": 1.98, "screened hybrid": 2.44, "r²SCAN+rVV10": 1.57, "rev-vdW-DF2": 1.49, "r²SCAN+rVV10 with spin–orbit coupling": 1.46, "G₀W₀ from r²SCAN, on HSE06's structure": 2.18}, "valence_band_from_the_vacuum_eV": {"HSE06": -5.72, "screened hybrid": -5.99, "r²SCAN+rVV10": -5.58, "rev-vdW-DF2": -5.53, "r²SCAN+rVV10 with spin–orbit coupling": -5.48}, "static_screening_length_in_r²SCAN+rVV10_Å": 49.5, "carriers_trapped_by_the_perfect_sheet": {"about": "In the same cells and methods, the sheet with no defect was searched for a pair of holes or of electrons that traps itself, from joined atoms and broken bonds, and in HSE06 for a single carrier, from a few distortions. A positive depth means that they are lower trapped than in the band, and a negative one that the state is metastable. No barrier to trapping was calculated, and none of this was checked against a measurement.", "states": [{"carriers": "an electron", "structure_in_HSE06": "No bond is made or broken. The largest moment is 0.53 μB, on Mo.", "transition": "(0/-1)", "below_the_conduction_band_eV": {"HSE06": -0.29, "screened hybrid": -0.07}}]}, "formation_energy_eV_per_formula_unit": {"HSE06": -2.31, "r²SCAN+rVV10": -2.05, "rev-vdW-DF2": -1.85}}, "formation_energy_when_neutral_eV": {"from hcp Re, O₂ gas, bcc Mo and solid Se (P3_121)": {"HSE06": 0.68, "r²SCAN+rVV10": 0.41, "rev-vdW-DF2": 0.3, "r²SCAN+rVV10 in the large cell": 0.41}, "on the two limits": "They are lower bounds, since a guest's own compounds with the host's elements may form first, which can raise them by several eV.", "Mo-rich, with Re from hcp Re and O from O₂ gas": {"HSE06": -0.47, "r²SCAN+rVV10": -0.61, "rev-vdW-DF2": -0.62}, "Se-rich, with Re from hcp Re and O from O₂ gas": {"HSE06": -1.63, "r²SCAN+rVV10": -1.64, "rev-vdW-DF2": -1.54}}, "energy_to_part_it_into_its_two_neutral_defects_eV": {"HSE06": -0.07, "r²SCAN+rVV10": -0.08, "rev-vdW-DF2": -0.1}, "charge_with_the_Fermi_level_at_mid_gap": {"HSE06": "+1", "screened hybrid": "+1", "r²SCAN+rVV10": "+1", "rev-vdW-DF2": "+1"}, "charges_stable_within_the_gap": {"HSE06": [1, 0], "screened hybrid": [1, 0, -1]}, "charge_transition_levels": [{"transition": "(+1/0)", "from_the_vacuum_eV": {"HSE06": -4.59, "screened hybrid": -4.57, "r²SCAN+rVV10": -4.62, "rev-vdW-DF2": -4.59, "r²SCAN+rVV10 with spin–orbit coupling": -4.63, "r²SCAN+rVV10 in the large cell": -4.61}, "above_the_valence_band_eV": {"HSE06": 1.13, "screened hybrid": 1.41, "r²SCAN+rVV10": 0.96, "rev-vdW-DF2": 0.95, "r²SCAN+rVV10 with spin–orbit coupling": 0.85, "r²SCAN+rVV10 in the large cell": 0.97}, "below_the_conduction_band_eV": {"HSE06": 0.85, "screened hybrid": 1.02, "r²SCAN+rVV10": 0.62, "rev-vdW-DF2": 0.55, "r²SCAN+rVV10 with spin–orbit coupling": 0.61, "r²SCAN+rVV10 in the large cell": 0.6}}, {"transition": "(0/-1)", "caution": "Some of these results are doubtful; see the notes after them.", "from_the_vacuum_eV": {"HSE06": -3.68, "screened hybrid": -3.68, "r²SCAN+rVV10": -3.81, "rev-vdW-DF2": -3.9, "r²SCAN+rVV10 with spin–orbit coupling": -3.81, "r²SCAN+rVV10 in the large cell": -3.77}, "above_the_valence_band_eV": {"HSE06": 2.04, "screened hybrid": 2.31, "r²SCAN+rVV10": 1.77, "rev-vdW-DF2": 1.64, "r²SCAN+rVV10 with spin–orbit coupling": 1.67, "r²SCAN+rVV10 in the large cell": 1.81}, "below_the_conduction_band_eV": {"HSE06": -0.06, "screened hybrid": 0.13, "r²SCAN+rVV10": -0.2, "rev-vdW-DF2": -0.14, "r²SCAN+rVV10 with spin–orbit coupling": -0.21, "r²SCAN+rVV10 in the large cell": -0.24}, "notes_on_the_results": {"caution": ["In the screened hybrid the perfect sheet's own level for trapped electrons is deeper than this one or within 0.2 eV of it, so in this step the defect holds them little better, if at all."]}}], "agreement_of_the_methods": "HSE06, r²SCAN+rVV10 and rev-vdW-DF2 agree on the sign of the formation energy from the elements, and span 0.38 eV, or 56% of the largest. HSE06, screened hybrid, r²SCAN+rVV10 and rev-vdW-DF2 agree on its charge at mid-gap. From the vacuum, the 4 functionals' (+1/0) levels span 0.05 eV, or 3% of HSE06's gap. From the vacuum, the 4 functionals' (0/-1) levels span 0.22 eV, or 11% of HSE06's gap.", "states": [{"charge": 1, "method": "HSE06", "net_spin_μB": 0, "structure": "One Re lies 0.07 Å along the normal and 0.12 Å sideways from a site of Mo, with 1 O at 2.03 Å, 5 Se at 2.49 (×3) and 2.51 (×2) Å and 6 Mo at 3.07 (×2), 3.26 (×2) and 3.35 (×2) Å. One O lies 0.68 Å inwards from a site of Se, with 1 Re at 2.03 Å and 2 Mo at 2.05 Å. The two sites are 2.51 Å apart. The Re and the O are 2.04 Å apart.", "Bader_charges_e": ["Re +0.91", "O -1.08"], "one_electron_levels_in_the_gap_eV": {"HSE06": ["1.77: empty, 67% on Mo, 17% on Se, 15% on Re"], "r²SCAN+rVV10 with spin–orbit coupling": ["1.25 (×2): empty", "1.44 (×2): empty"]}, "charge_correction_eV": 0.71, "nearest_atoms": ["Re 0.00 -0.88 -0.14", "O 0.00 0.88 0.89", "Mo -1.54 1.78 -0.12", "Mo 1.54 1.78 -0.12", "Se 1.57 -1.84 1.57", "Se -1.57 -1.84 1.57", "Se 1.62 -1.93 -1.71", "Se -1.62 -1.93 -1.71", "Se 0.00 0.89 -1.91", "Se -1.60 3.65 1.58", "Se 1.60 3.65 1.58", "Se 3.19 0.91 1.59", "Se -3.19 0.91 1.59", "Mo 1.62 -3.80 -0.03", "Mo -1.62 -3.80 -0.03", "Mo 3.25 -0.97 -0.06", "Mo -3.26 -0.97 -0.06"]}, {"charge": 0, "method": "HSE06", "net_spin_μB": 1, "structure": "One Re lies 0.08 Å along the normal and 0.26 Å sideways from a site of Mo, with 1 O at 2.03 Å, 5 Se at 2.47, 2.51 (×2) and 2.53 (×2) Å and 6 Mo at 2.99 (×2), 3.25 (×2) and 3.55 (×2) Å. One O lies 0.65 Å inwards and 0.09 Å sideways from a site of Se, with 1 Re at 2.03 Å and 2 Mo at 2.04 Å. The two sites are 2.51 Å apart. The Re and the O are 2.03 Å apart.", "largest_moments_μB": ["Re 0.58", "Mo 0.20", "Mo 0.19", "Mo 0.08"], "Bader_charges_e": ["Re +0.93", "O -1.08"], "one_electron_levels_in_the_gap_eV": {"HSE06": ["0.89: up, filled, 46% on Mo, 26% on Re, 25% on Se"], "r²SCAN+rVV10 with spin–orbit coupling": ["0.94: filled"]}, "nearest_atoms": ["Re 0.00 -0.86 -0.16", "O 0.00 0.86 0.92", "Mo -1.54 1.70 -0.13", "Mo 1.54 1.70 -0.13", "Se 1.52 -1.98 1.52", "Se -1.52 -1.98 1.52", "Se 0.00 0.85 -1.94", "Se 1.57 -2.08 -1.68", "Se -1.57 -2.08 -1.68", "Se 3.17 0.79 1.57", "Se -3.17 0.79 1.57", "Se -1.60 3.55 1.58", "Se 1.60 3.55 1.58", "Mo 3.24 -1.10 -0.07", "Mo -3.24 -1.10 -0.07", "Mo 1.62 -4.02 -0.02", "Mo -1.62 -4.02 -0.03", "Mo 0.00 4.56 -0.06"]}, {"charge": -1, "method": "HSE06", "net_spin_μB": 0, "structure": "One Re lies 0.11 Å along the normal and 0.37 Å sideways from a site of Mo, with 1 O at 2.04 Å, 5 Se at 2.44, 2.52 (×2) and 2.55 (×2) Å and 4 Mo at 2.92 (×2) and 3.25 (×2) Å. One O lies 0.60 Å inwards and 0.17 Å sideways from a site of Se, with 1 Re at 2.04 Å and 2 Mo at 2.04 Å. The two sites are 2.52 Å apart. The Re and the O are 2.03 Å apart.", "Bader_charges_e": ["Re +0.86", "O -1.07"], "one_electron_levels_in_the_gap_eV": {"HSE06": ["0.12: filled, 62% on Mo, 27% on Se, 10% on Re", "1.21: filled, 42% on Mo, 32% on Re, 23% on Se"], "r²SCAN+rVV10 with spin–orbit coupling": ["1.18 (×2): filled"]}, "charge_correction_eV": 0.72, "nearest_atoms": ["Re 0.00 -0.84 -0.19", "O 0.00 0.84 0.95", "Mo -1.52 1.65 -0.14", "Mo 1.52 1.65 -0.14", "Se 1.48 -2.09 1.47", "Se -1.48 -2.09 1.47", "Se 0.00 0.81 -1.97", "Se 1.53 -2.21 -1.65", "Se -1.53 -2.21 -1.65", "Se -1.60 3.48 1.58", "Se 1.60 3.48 1.58", "Se 3.15 0.69 1.56", "Se -3.15 0.69 1.56", "Mo 3.23 -1.20 -0.08", "Mo -3.23 -1.20 -0.08", "Mo 1.63 -4.18 -0.02", "Mo -1.63 -4.18 -0.02", "Mo 0.00 4.49 -0.07"]}], "run_times": ["r²SCAN+rVV10 single point in our DFT code (48 atoms): 16 s on 4 vCPUs (AMD EPYC).", "r²SCAN+rVV10 rough relaxations of the search, up to eight in turn, in our DFT code, 17 runs (48 atoms): 48 to 3,529 s each on 4 vCPUs (AMD EPYC 9755).", "relaxations with a learned potential, and not DFT (48 atoms): 5 s on one shared H100.", "relaxations with the learned potential PET-MAD, and not DFT (48 atoms): 86 s on 16 vCPUs (AMD EPYC).", "r²SCAN+rVV10 single point in our DFT code, 5 runs (108 atoms): 47 to 179 s each on 16 vCPUs (AMD EPYC, AMD EPYC 9755, Intel Xeon 6975P-C).", "r²SCAN+rVV10 relaxation in our DFT code, 8 runs (108 atoms): 127 to 1,121 s each on 16 vCPUs (AMD EPYC 9755, Intel Xeon 6975P-C).", "HSE06 single point in our DFT code (108 atoms): 20 s on one H200.", "HSE06 relaxation in our DFT code, 7 runs (108 atoms): 15 to 35 s each on one H100.", "HSE06 search for a lower electronic state in our DFT code, 3 runs (108 atoms): 62 to 143 s each on one H100.", "r²SCAN+rVV10 search for a lower electronic state in our DFT code, 3 runs (108 atoms): 490 to 2,243 s each on 16 vCPUs (AMD EPYC 9755, Intel Xeon 6975P-C, Intel Xeon Platinum 8488C).", "screened hybrid single point in our DFT code (108 atoms): 43 s on one H200.", "screened hybrid single point with a search for a lower electronic state in our DFT code, 3 runs (108 atoms): 55 to 142 s each on one H100.", "rev-vdW-DF2 single point in our DFT code (108 atoms): 37 s on 16 vCPUs (AMD EPYC).", "rev-vdW-DF2 relaxation with a search for a lower electronic state in our DFT code, 3 runs (108 atoms): 129 to 374 s each on 16 vCPUs (AMD EPYC 9755, Intel Xeon 6975P-C).", "r²SCAN+rVV10 spin–orbit single point in our DFT code (108 atoms): 20 s on one H200.", "r²SCAN+rVV10 spin–orbit single point with a search for a lower electronic state in our DFT code, 3 runs (108 atoms): 24 to 46 s each on one H100.", "r²SCAN+rVV10 single point in our DFT code (243 atoms): 16 s on one H100.", "r²SCAN+rVV10 relaxation in our DFT code, 3 runs (243 atoms): 21 to 41 s each on one H100."]}